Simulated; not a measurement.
{"formula": "Sr2ScPd4Sb3", "space_group": "P-4m2", "property": "optical response and colour of a metal", "method": {"name": "r²SCAN", "program": "dft", "known_error": "In our tests on 21 metals, its reflectance near 633 nm missed the measured one by 4 percentage points in the median, but by 19 to 28 in copper, TiN and AuAl₂, and in an earlier test by 38 in VN."}, "notes": ["The spectrum is that of independent particles, without local fields or spin–orbit coupling. The free electrons' damping isn't calculated, but taken as 0.1 eV. The transitions between bands are smeared by 0.1 eV, and their lifetimes, which would smooth peaks and dips, are left out.", "A reflectance is a flat surface's at normal incidence, and the colour is that of its mirror reflection in daylight. They and ε are means over polarisations. The film is free-standing and has that mean ε, and the sunlight is AM1.5G. The sphere is far smaller than the wavelength, and a value for a range is a mean over photon energy.", "The lowest plasmon is taken as the first energy at which ε₁ rises through zero with an ε₂ under 2, or under 5 if that zero is sharp. The strongest peak of energy loss can lie far higher. Over 8 eV ε₁ often grazes zero, so the plasmon can be many eV wide, and another zero could have counted. Its energy hasn't been tested against measurement."], "structure": {"cell": {"a": 4.508, "c": 11.34}, "sites": [["Sr", "2g", 0, 0.5, 0.2668], ["Sc", "1a", 0, 0, 0], ["Pd", "1c", 0.5, 0.5, 0.5], ["Pd", "1d", 0, 0, 0.5], ["Pd", "2g", 0, 0.5, 0.8638], ["Sb", "1b", 0.5, 0.5, 0], ["Sb", "2g", 0, 0.5, 0.6299]], "relaxed_in": "r²SCAN", "starting_structure": "a calculated one from the Alexandria database"}, "values": {"unscreened_plasma_energy_of_free_electrons_eV": 3.15, "least_unscreened_plasma_energy_over_polarisations_eV": 2.6, "polarisation_of_plasmon_and_onset": "across c", "lowest_plasmon_eV": 13.0, "interband_onset_eV": null, "reflectance_percent": {"450 nm": 39, "550 nm": 42, "633 nm": 45, "650 nm": 45}, "permittivity_at_633_nm": {"ε1": 0.18, "ε2": 10}, "interband_ε2": {"0.5 eV": 38, "0.75 eV": 27, "1 eV": 26, "1.25 eV": 17, "1.5 eV": 15, "2 eV": 10, "3 eV": 9.8, "5 eV": 6.7}, "colour_CIELAB": {"L*": 72, "a*": 2, "b*": 5, "C*": 5}, "sunlight_absorbed_by_an_opaque_piece_percent": 51, "daylight_through_a_10_nm_film_percent": 42, "width_of_hyperbolic_range_eV": 0.0, "absorption_of_a_small_sphere_in_water_um2_per_um3": {"400 to 700 nm": 21, "700 to 1350 nm": 8.6}, "mean_interband_ε2_from_800_to_2500_nm": 23}, "ground_state": {"method": "r²SCAN", "program": "dft", "energy_above_hull_meV_per_atom": 81, "magnetic_order": "none"}, "notes_on_the_results": {"notes": ["The free electrons' plasma energy is 3.15 eV (3.4 across c and 2.6 along c). The plasmon is given for light polarised across c, where the crystal conducts best. That polarisation's ε₁ first rises through zero at 1.28 eV, but with an ε₂ of 12 that is too damped to count as a plasmon. The lowest zero that is sharp, or has little loss, is the plasmon at 13.00 eV.", "For light polarised across c, the ε₂ of the transitions between bands is already over 1 at 0.3 eV, the lowest energy that is looked at, so no onset is given. A clear window, in which it stays under 1 just above the plasmon, is looked for only where the plasmon lies under 5 eV.", "At 633 nm, by axis, ε is 4.8 + 9.3i across c and −9.0 + 13i along c. Depending on the polarisation, it reflects 35% across c and 64% along c, a contrast of 29 points.", "The absorption of a small sphere of it in water has no strong, clear peak between 0.5 and 5 eV, but rises to 56 μm² per μm³ by 5 eV. The sphere's plasmon needs ε₁ near −3.5 and a small ε₂.", "From 1.29 eV to 2.96 eV, ε₁ is negative for one polarisation and positive for another, and that is the widest of several such stretches. But to count as hyperbolic it has to be larger in size than ε₂ in both, and no such range is 0.05 eV wide. Within that stretch it comes nearest at 2.00 eV, where ε is 5.0 + 9.6i across c and −8.9 + 12i along c."]}, "run_times": {"this_property": ["r²SCAN single point with independent-particle optics (10 atoms, 256 k-points, 128-point k-mesh for the optics, 176 bands, k·p interpolation between the k-points): 2.1 min on 4 vCPUs (AMD EPYC)."]}}